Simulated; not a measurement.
{"formula": "Ag2GaAlO4", "space_group": "P-3m1", "property": "core-level binding energy in X-ray photoemission", "of": {"line": "Al 2p3/2"}, "method": {"name": "HSE06 without the valence electrons' spin–orbit coupling, with a core electron taken out of one atom in a supercell of 72 atoms, and the valence electrons relaxed (ΔSCF)", "program": "dft", "known_error": "In our tests without moments, this calculation in HSE06 missed 25 measured lines of B to Ti by 0.45 eV on average, mostly on the low side."}, "notes": ["The hole leaves the supercell charged. The DFT code adds 0.37 eV for its periodic images, with the electrons' permittivity of 5.1 to 5.6 that it gives in r²SCAN.", "Counted from the valence band's top, an energy tells as much of that top as of the atom's charge, and a spectrum that is counted from the Fermi level would lie higher.", "The energies are the calculation's own, with no measured line to set their scale. In the supercell, the DFT code's search for a lower state of the electrons was off. Satellites, vibrations and surfaces are left out.", "The remaining notes are on the crystal's structure and ground state.", "r²SCAN puts Cu's and Ag's filled d levels too high, so such a compound's gap is typically 0.8 to 1.5 eV too narrow, and can close."], "structure": {"cell": {"a": 2.931, "c": 12.349}, "sites": [["Ag", "2d", "1/3", "2/3", 0.253], ["Ga", "1a", 0, 0, 0], ["Al", "1b", 0, 0, 0.5], ["O", "2d", "1/3", "2/3", 0.0827], ["O", "2d", "1/3", "2/3", 0.4238]], "relaxed_in": "r²SCAN", "starting_structure": "a calculated one from the Open Quantum Materials Database"}, "values": {"binding_energy_from_the_valence_band_top_eV": 71.96, "counted_from": "the valence band's top"}, "ground_state": {"method": "r²SCAN", "program": "dft", "energy_above_hull_meV_per_atom": 8, "magnetic_order": "none"}, "notes_on_the_results": {"notes": ["The same calculation in plain r²SCAN gives 74.22 eV. Part of that difference is the core's own, and alike in all of the element's crystals."]}, "run_times": {"this_property": ["HSE06 single point (8 atoms, 162 k-points): 9 s on 16 vCPUs (AMD EPYC).", "r²SCAN DFPT permittivity and Born charges with their ground state (8 atoms, 225 k-points, 225-point k-mesh for the density and further k-points of its own for the field's response): 5 s on 16 vCPUs (AMD EPYC).", "pydefect, image-charge correction: 2 s on 4 vCPUs (Intel Xeon).", "HSE06 ΔSCF core-level binding energy from a ground state and a spin-polarised core-hole run (72 atoms, 18 k-points): 18 min on 32 vCPUs (AMD EPYC).", "r²SCAN single point (8 atoms, 162 k-points): 6 s on 4 vCPUs (AMD EPYC).", "r²SCAN ΔSCF core-level binding energy from a ground state and a spin-polarised core-hole run (72 atoms, 18 k-points): 53 s on 16 vCPUs (AMD EPYC).", "Together these used 9.9 vCPU-hours."]}}